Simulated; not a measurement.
{"formula": "K4Mn2O7", "space_group": "C2/m", "property": "refractive index and optical absorption", "method": {"name": "r²SCAN+U by independent particles, moved to HSE06's gap, without excitons, local fields, phonons or spin–orbit coupling", "program": "dft", "known_error": "We have no test on magnets, and in our tests on 54 other crystals with direct gaps over 1.2 eV, it missed the refractive index measured below the gap by 3% on average."}, "notes": ["In a magnet one shift for all transitions is crude, and those within an ion's own shell, which colour many such crystals, are missing.", "The onsets share the error of HSE06's gap. In our tests on 44 magnetic insulators of 3d metals, HSE06 missed the measured gap, mostly an edge of absorption, by 0.7 eV on average, and was usually too wide.", "Coordinates of k are in the reciprocal axes of the conventional cell.", "The remaining notes are on the crystal's structure and ground state.", "In our tests on oxides, the gap in r²SCAN with a U missed measured ones by 0.5 eV on average, and was about as often too wide as too narrow.", "r²SCAN+U can choose the wrong magnetic order, or give one to a crystal that really has none."], "structure": {"cell": {"a": 10.228, "b": 6.166, "c": 7.124, "beta": 103.01}, "sites": [["K", "2a", 0, 0, 0], ["K", "2c", 0, 0, 0.5], ["K", "4i", 0.3257, 0, 0.2947], ["Mn", "4i", 0.3635, 0, 0.7985], ["O", "2b", 0, 0.5, 0], ["O", "4i", 0.2169, 0, 0.8613], ["O", "8j", 0.1146, 0.2779, 0.324]], "relaxed_in": "r²SCAN+U (U = 1.7 eV on Mn)", "starting_structure": "a guess, made by putting other elements into another crystal's structure, and relaxing or resizing it with learned potentials"}, "values": {"refractive_index_at_long_wavelengths": 1.81, "electronic_permittivity": 3.28, "refractive_index_at_589_nm": 1.87, "refractive_index_at_589_nm_by_polarisation": {"at 38° from c": 1.77, "along b": 1.9, "at 25° from a": 1.94}, "birefringence_at_long_wavelengths": 0.152, "birefringence_at_589_nm": 0.169, "abbe_number": 17, "onset_of_direct_absorption_at_1_per_μm_eV": 3.12, "onset_above_band_gap_eV": 0.05, "onset_of_direct_absorption_at_10_per_μm_eV": 4.02, "direct_absorption_at_589_nm_per_μm": 0, "efficiency_of_an_ideal_solar_cell_0.5_μm_thick_by_direct_absorption_percent": 2.1}, "ground_state": {"method": "r²SCAN+U", "program": "dft", "energy_above_hull_meV_per_atom": 39, "magnetic_order": "antiferromagnetic"}, "notes_on_the_results": {"notes": ["Every transition is moved up by 1.39 eV, which makes the least direct gap 3.07 eV, as in HSE06. That is also its band gap.", "The transition across r²SCAN+U's least direct gap, at the zone-boundary point k = (1, 0, 0), is weak: its Kane energy 2|p|²/m is 0.03 eV, as a mean over polarisations. No transition at that point up to 3.0 eV higher has a mean Kane energy of 1 eV.", "Some polarisation reaches 1 per μm at 3.07 eV, and at 3.27 eV all of them do, a spread of 0.19 eV. The first polarisation lies along b and the last at 26° from c, 90° apart.", "Up to 10 eV, the mean ε₂, smoothed by 0.1 eV, has 9 peaks, of which the lowest in energy and the most prominent are 0.58 at 3.3 eV, 3.8 at 5.4 eV, 4.0 at 7.9 eV and 4.9 at 9.0 eV.", "Sunlight (AM1.5G) offers 1.5 mA/cm² above the band gap of 3.07 eV, of which a film 500 nm thick on a mirror, with no reflection at its front, absorbs 0.8. With only the radiative loss of a perfect absorber with that gap, a film's efficiency would be 2.1%."]}, "run_times": {"this_property": ["HSE06 single point with band energies (13 atoms, 36 k-points, bands at 3 k-points, spin-polarised): 56 s on 16 vCPUs (Intel Xeon).", "r²SCAN+U single point with independent-particle optics (13 atoms, 192 k-points, 109 bands, k·p interpolation between the k-points, spin-polarised): 1.9 min on 16 vCPUs (Intel Xeon).", "r²SCAN+U single point with independent-particle optics (13 atoms, 192 k-points, 1 k-point for the optics, 31 empty bands, spin-polarised): 67 s on 16 vCPUs (Intel Xeon).", "Together these used 64 vCPU-minutes."]}}